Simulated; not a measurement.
{"formula": "TlBi4F13", "space_group": "I-4", "property": "orbital make-up of the electronic states", "method": {"name": "r²SCAN, with Löwdin's projections of the states", "program": "our DFT code", "known_error": "In our tests on 61 crystals, our DFT code and VASP agreed within 0.05 eV on a centre and 1 point on a share nine times in ten, but another choice of orbitals often changes a share by 10 to 60% of itself, and typically moves a centre by 0.1 eV, or by 0.3 for an early metal's d and 0.7 for a metal's p."}, "notes": ["Our DFT code projects the states on free atoms' orbitals, made orthogonal by Löwdin's method, and our own script averages over energy, so counts and shares are approximate.", "A shell's centre is the mean energy of the middle 80% of its filled states, over all its element's atoms, and its marks are the means around their 10% and 90% points. Its count includes its share of the bonds, so a formally empty shell has one too.", "What a shell has below the lowest energy that is counted, as in the 2s bands of N, O and F, is left out, so its count can be short.", "Energies are from the valence-band top, and states are counted down to −12 eV, or −17 for Tl 6s and Bi 6s. A shell may have gaps between its marks, so its centre is a mean and needn't be a level. Weight in a distant band can pull a mark far out, and the centre too.", "The shares of the highest filled and the lowest empty state are means over any states that are degenerate with them. Those within 0.3 eV can differ, since a flatter band nearby can outweigh that state.", "The rest of the states lies in shells that aren't named, such as most elements' outer s, or in no orbital, as between the atoms.", "These states are calculated without spin–orbit coupling, which would split Bi 6p and Tl 6p.", "The remaining notes are on the crystal's structure and ground state.", "Without spin–orbit coupling, the gap in r²SCAN of a compound of Pb, Bi or Po can be far wider than the real one, as it is in PbTe and Bi₂Te₃.", "With spin–orbit coupling a gap in r²SCAN is usually too narrow, so it needn't be nearer the real one than the gap without."], "values": {"filled_shells": {"Tl 6s": {"electrons_per_atom": 1.9, "centre_eV": -1.25, "lower_mark_eV": -4.6, "upper_mark_eV": 0.0}, "Tl 6p": {"electrons_per_atom": 0.4, "centre_eV": -3.4, "lower_mark_eV": -5.0, "upper_mark_eV": -2.2}, "Bi 6s": {"electrons_per_atom": 1.9, "centre_eV": -7.64, "lower_mark_eV": -9.7, "upper_mark_eV": -1.1}, "Bi 6p": {"electrons_per_atom": 1.0, "centre_eV": -4.29, "lower_mark_eV": -5.1, "upper_mark_eV": -2.4}, "F 2p": {"electrons_per_atom": 5.6, "centre_eV": -3.06, "lower_mark_eV": -4.9, "upper_mark_eV": -1.7}}, "shares_within_0.3_eV_of_the_valence_band_top_percent": {"Tl 6s": 61, "F 2p": 34, "Bi 6p": 2, "Bi 6s": 2, "the rest": 2}, "shares_within_0.3_eV_of_the_conduction_band_bottom_percent": {"Bi 6p": 69, "F 2p": 11, "Tl 6p": 7, "Bi 6s": 1, "Tl 6s": 1, "the rest": 11}, "shares_of_the_highest_filled_state_percent": {"Tl 6s": 62, "F 2p": 33, "Bi 6s": 3, "Bi 6p": 1, "the rest": 1}, "shares_of_the_lowest_empty_state_percent": {"Bi 6p": 75, "F 2p": 10, "Tl 6s": 1, "Tl 6p": 1, "Bi 6s": 1, "the rest": 12}}, "structure": {"cell": {"a": 9.178, "c": 6.382}, "sites": [["Tl", "2a", 0, 0, 0], ["Bi", "8g", 0.0513, 0.3023, 0.5053], ["F", "2c", 0, 0.5, 0.25], ["F", "8g", 0.0616, 0.3591, 0.8917], ["F", "8g", 0.0896, 0.8555, 0.6619], ["F", "8g", 0.1187, 0.7599, 0.2797]], "relaxed_in": "r²SCAN", "starting_structure": "a guess, made by putting other elements into another crystal's structure, and relaxing or resizing it with learned potentials"}, "ground_state": {"method": "r²SCAN", "program": "our DFT code", "energy_above_hull_meV_per_atom": 0, "magnetic_order": "none"}, "run_times": {"this_property": ["Our DFT code, r²SCAN single point with density of states (18 atoms, 5×5×5 k-mesh, 11×11×11 k-mesh for the density of states): 66 s on 16 vCPUs (Intel Xeon)."]}}